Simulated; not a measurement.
{"formula": "Sb3AsS6", "space_group": "Pmc2_1", "property": "large polarons", "method": {"name": "r²SCAN+rVV10, by Fröhlich's model and Feynman's solution of it, from the band masses, the Born charges and the vibrations at Γ, with the response to a field in r²SCAN", "program": "dft", "known_error": "In our tests on six simple semiconductors and halides, the electrons' coupling lay within 20% of the value that follows from measurements in five (listed by Devreese, arXiv:cond-mat/0004497) and was half of it in CuCl (whose measured phonon we took from memory), and holes, edges of d or f bands and compounds of Pb, Bi or Po weren't tested."}, "notes": ["Spin–orbit coupling is left out. Where the edge is made of the p, d or f levels of Sb or As, it can change a mass severalfold, and the other values change with the mass.", "Masses are in electron masses, at the polar phonons' energy from each band edge, and α is the Fröhlich coupling. The model leaves out short-range forces, which can trap a carrier whatever its α.", "Here k is in the reciprocal vectors of the cell that is given.", "The remaining notes are on the crystal's structure and ground state.", "Without spin–orbit coupling, a narrow gap in r²SCAN+rVV10 of a compound of Sb, Te, Hg or Tl can be too wide as well as too narrow."], "caution": "Some of these results are doubtful; see the notes after them.", "structure": {"cell": {"a": 3.765, "b": 11.055, "c": 11.539}, "sites": [["Sb", "2a", 0, 0.083, 0], ["Sb", "2a", 0, 0.2863, 0.32], ["Sb", "2b", 0.5, 0.2232, 0.6127], ["As", "2b", 0.5, 0.4294, 0.9163], ["S", "2a", 0, 0.0628, 0.6704], ["S", "2a", 0, 0.3145, 0.8452], ["S", "2a", 0, 0.3838, 0.5119], ["S", "2b", 0.5, 0.1324, 0.4167], ["S", "2b", 0.5, 0.1967, 0.0948], ["S", "2b", 0.5, 0.4496, 0.2571]], "relaxed_in": "r²SCAN+rVV10", "starting_structure": "a calculated one from the Materials Project"}, "values": {"electron_frohlich_coupling": 1.29, "electron_polaron_binding_meV": 31, "electron_polaron_mass_m_e": 0.57, "hole_frohlich_coupling": null, "hole_polaron_binding_meV": null, "hole_polaron_mass_m_e": null, "mean_longitudinal_polar_phonon_meV": 24}, "ground_state": {"method": "r²SCAN+rVV10", "program": "dft", "energy_above_hull_meV_per_atom": 20, "magnetic_order": "none"}, "notes_on_the_results": {"notes": ["ε∞ is 11.51 and ε₀ is 79.6, and 1/ε∞ − 1/ε₀, as a mean over directions, is 0.0702. The longitudinal polar modes that screen most lie between 13 and 40 meV.", "Electrons, at the zone-boundary point k = (0, 0.5, 0): the conductivity mass is 0.42, and α uses ⟨√m⟩² = 0.55. Summed over the polar modes, α is 1.29, and with a mean phonon of 24 meV the length √(ħ/2mω) is 17.2 Å. The polaron is bound by 30.9 meV, and its mass is 0.57. With the band's anisotropy, the coupling is taken to add to the polaron's mass as α = 1.70 would in a round band. By direction and band, the masses run from about 0.18 to 1.7 or more, so one mass stands for them only roughly.", "Holes, at a point near k = (0, 0, 0.44): the conductivity mass is 2.0, and α uses ⟨√m⟩² = 2.1, over 2 bands. Summed over the polar modes, α is 2.47, and with a mean phonon of 25 meV the length √(ħ/2mω) is 8.5 Å. The polaron is bound by 63.2 meV, and its mass is 3.5. The bands' mixing, which is left out, would make the polaron heavier. By direction and band, the masses run from about 0.80 to 3.0 or more, so one mass stands for them only roughly. None of these numbers for the holes counts as a value, since in r²SCAN+rVV10 another valley, or a flat stretch of the band, lies within 0.05 eV of their edge, and the model leaves that out.", "With so narrow a calculated gap, ε∞ and a light band's mass can be far off, and the polarons' values with them."]}, "run_times": {"this_property": ["r²SCAN+rVV10 finite-difference Γ-point phonons with their ground state, 2 runs (20 atoms): 12 min (48 k-points) and 20 min (216 k-points) on 16 vCPUs (AMD EPYC).", "r²SCAN DFPT permittivity and Born charges with their ground state (20 atoms, 48 k-points, 320-point k-mesh for the field's response in a reduced basis): 8.0 min on 16 vCPUs (AMD EPYC).", "r²SCAN DFPT permittivity and Born charges with their ground state (20 atoms, 216 k-points, 864-point k-mesh for the field's response in a reduced basis): 14 min on 32 vCPUs (AMD EPYC).", "r²SCAN+rVV10 single point with band energies, 2 runs (20 atoms, 20 k-points): 20 s (bands at 56 k-points) and 72 s (bands at 106 k-points) on 16 vCPUs.", "r²SCAN+rVV10 single point with band energies, 3 runs (20 atoms, 20 k-points): from 27 s (bands at 1 k-point) to 51 s (bands at 4 k-points) on 4 vCPUs, summing to 1.8 min.", "Together these used 19 vCPU-hours."]}}